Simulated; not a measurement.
{"formula": "TlGe3Br7", "space_group": "C2/m", "property": "electric field gradients and quadrupole couplings", "method": {"name": "r²SCAN+rVV10", "program": "dft", "known_error": "In our tests on 74 crystals, 83 quadrupole couplings of various elements lay typically 10% from the measured ones, and within 25% four times in five, though small ones can be far off."}, "notes": ["The gradients are for atoms at rest. Vzz is the tensor's principal value of largest size. A coupling is the size of eQVzz/h, for the isotope's tabulated quadrupole moment Q (Stone, IAEA, INDC(NDS)-0833, 2021). A site's number counts its element's sites in the structure's order.", "Spin–orbit coupling is left out, which can move the gradients at and beside Tl. In our tests it moved some heavy elements' by next to nothing, and Bi's in Bi₂Se₃ by over half.", "We haven't compared a gradient at Tl with measurement, so the known error doesn't cover it.", "The remaining notes are on the crystal's structure and ground state.", "Without spin–orbit coupling, the gap in r²SCAN+rVV10 of a halide of Tl or Pb is typically about 10% too narrow."], "caution": "Some of these results are doubtful; see the notes after them.", "values": {"sites": {"Tl": {"Vzz_1e21_V_per_m2": -8.22, "asymmetry": 0.36}, "Ge1": {"Vzz_1e21_V_per_m2": 1.83, "asymmetry": 0.12, "isotope": "73Ge", "quadrupole_coupling_size_MHz": 8.68, "highest_NQR_line_MHz": 1.44}, "Ge2": {"Vzz_1e21_V_per_m2": 6.31, "asymmetry": 0.23, "isotope": "73Ge", "quadrupole_coupling_size_MHz": 29.9, "highest_NQR_line_MHz": 4.96}, "Br1": {"Vzz_1e21_V_per_m2": 24.3, "asymmetry": 0.88, "Vzz_axis": "along b (towards a neighbouring Ge)", "isotope": "79Br", "quadrupole_coupling_size_MHz": 181, "highest_NQR_line_MHz": 102}, "Br2": {"Vzz_1e21_V_per_m2": 7.37, "asymmetry": 0.48, "Vzz_axis": "along b", "isotope": "79Br", "quadrupole_coupling_size_MHz": 55.0, "highest_NQR_line_MHz": 28.5}, "Br3": {"Vzz_1e21_V_per_m2": -16.7, "asymmetry": 0.14, "Vzz_axis": "at 84° to its shortest bond (to Ge)", "isotope": "79Br", "quadrupole_coupling_size_MHz": 125, "highest_NQR_line_MHz": 62.7}}}, "structure": {"cell": {"a": 9.373, "b": 10.114, "c": 6.804, "beta": 103.25}, "sites": [["Tl", "2a", 0, 0, 0], ["Ge", "2b", 0, 0.5, 0], ["Ge", "4h", 0, 0.2848, 0.5], ["Br", "2c", 0, 0, 0.5], ["Br", "4i", 0.3435, 0, 0.3034], ["Br", "8j", 0.1714, 0.3019, 0.2165]], "relaxed_in": "r²SCAN+rVV10", "starting_structure": "a calculated one from the Alexandria database"}, "ground_state": {"method": "r²SCAN+rVV10", "program": "dft", "energy_above_hull_meV_per_atom": 79, "magnetic_order": "none"}, "notes_on_the_results": {"notes": ["By Löwdin's projections, Br1's p orbital along the axis of Vzz holds 1.62 electrons, and the two across it 1.87 each on average; Br2's p orbital along the axis of Vzz holds 1.67 electrons, and the two across it 1.75 each on average; Br3's p orbital along the axis of Vzz holds 1.88 electrons, and the two across it 1.71 each on average. These counts move charge from anions to cations, so they compare only between sites with like neighbours, and to about 0.03 electron. In our tests such counts followed large changes of a gradient, but not always those of about 10%.", "Where the asymmetry is near 1, Vzz's sign and axis say little.", "The remaining notes are on the crystal's structure and ground state.", "The crystal's relaxation moved far from the starting structure.", "The crystal's strongest bonds, judged by their lengths, formed layers before its relaxation, and now form a three-dimensional network."]}, "run_times": {"this_property": ["r²SCAN+rVV10 single point with electric field gradients (11 atoms, 147 k-points): 4 s on 16 vCPUs (AMD EPYC).", "r²SCAN+rVV10 single point (11 atoms, 147 k-points): 12 s on 16 vCPUs (Intel Xeon).", "Together these used 4.3 vCPU-minutes."]}}